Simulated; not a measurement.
{"subject": "A step of wet etching: the Ge–N bond of Ge(OH)₃–NHGeH₃, attacked in water by water, with 3 further water molecules", "context": "The cluster is a free molecule that stands for one site of germanium oxynitride, with no lattice to hold it. The etchant is met in rinses and every aqueous bath. Clusters and etchants are crossed systematically, so this needn't be a workable etch, and one step's rate isn't a film's etch rate.", "cluster_smiles": "[OH][Ge:1]([OH])([OH])[NH:2][GeH3]", "etchant_smiles": "[OH2:3]", "numbered_atoms": "1 is the centre, 2 leaves it, and 3 or an atom like it attacks. Protons on N, O, S and halogens are free to move, so the names are of the starting forms.", "total_charge": 0, "method": {"search": "A learned potential (OrbMol-v2), with a correction for the solvent that we fitted to DFT, searched at random for the complexes, intermediates and saddles, with protons passing directly or by way of the other molecules. It kept only paths on which the named etchant breaks the named bond, though a water may bind the centre too, and which leave the cluster's other bonds whole. So an attack by another of the molecules, on another bond or on a capping group may be faster. Most of that search ran on a quicker network that we taught to copy the potential, which then refined the lowest. All structures are closed shells, so no path by way of radicals, or of the solid's own electrons and holes, was searched.", "structures_and_vibrations": "B3LYP-D4 in PySCF, in a C-PCM continuum of water with SMD's radii (but at least 2 Å for metals), then converged the lowest candidates, followed each saddle downhill to both its ends by relaxations in short steps, and gave the vibrations, by differences of its forces. Its basis is def2-SVP on H to F, and def2-TZVP on heavier atoms without the main groups' f functions, with diffuse functions on N, chalcogens and halogens. Every structure, vibration and energy here is from DFT or beyond. ", "energies": "Final energies are single points by PySCF, in the def2-TZVPD basis with density fitting, in SMD's continuum of water at 25 °C, with SMD18's radii for Br and I and at least 2 Å for each metal. Elements past Kr have def2's scalar-relativistic core potentials, and there is no other relativity, no spin–orbit coupling and no counterpoise correction. The second continuum is C-PCM, with 1.2 times the van der Waals radii (1.32 Å for H, and at least 2.4 Å for metals) and no surface tensions. The values in a vacuum are on the same structures. There most ions with two or more negative charges don't bind their last electrons, which only the basis holds in. CCSD(T) is a composite estimate of its basis limit in a vacuum, with ωB97M-V's solvation energy added: Hartree–Fock in quadruple zeta, MP2's correlation extrapolated from triple and quadruple zeta (both by PySCF), and Psi4's DLPNO-CCSD(T) less its local MP2 in triple zeta, with its normal cut-offs, but for a tight one on pairs and looser ones on triples. The bases are jun-cc-pV(n+d)Z for H, B to F and Al to Cl, cc-pwCVnZ for the d block, and aug-cc-pwCVnZ less its highest diffuse shell for the heavier p block, with core potentials from Cu on. The d block's outer cores and the heavier p block's d shells are correlated, and other cores are frozen. On 14 small reactions of ours, the local approximation was 0.014 eV (0.6% of their mean size) from canonical CCSD(T) on average, and at most 0.04 eV (3%), and bound every complex a little too weakly.", "charges_and_bond_orders": "Charges, Wiberg's bond orders (both in intrinsic atomic orbitals) and frontier levels are ωB97M-V's in SMD. Atoms are numbered by their lines in that point's own structure, and angles are in degrees.", "free_energies": "A free energy adds to each method's energy the zero-point and thermal terms of a rigid rotor and harmonic oscillator, with Grimme's free-rotor entropy for soft modes, at 1 mol/L. Each state is the lowest arrangement that was found for it, with no symmetry number or entropy of conformers, so values are for one bond. Changes of conformer and of hydrogen bonds, the moves of protons away from an intermediate's centre or within the reactants' and products' complexes, and a metal's uptake of water are all taken to be fast.", "barriers_and_rates": "The barrier is the largest rise in free energy along the path, from the separate reactants, their complex, or any intermediate that is reached before that rise's top. B3LYP-D4, with estimated thermal terms, judges which minima off the path are so reached. But where such a minimum seemed deep enough to raise the barrier, and its way in lay within about 30 kJ/mol of that top, ωB97M-V at 25 °C settles it for all methods. Every method's barrier is along the path that is lowest by ωB97M-V, which needn't be its own lowest. Rates are Eyring's, with no tunnelling or recrossing. The continuum is that of pure water at 25 °C at every temperature, which is a rough stand-in for a hot or concentrated bath, and its own entropy is counted in the energy. Bringing molecules together costs a gas's entropy here, so a barrier from the separate reactants probably grows too fast with temperature, by roughly 15 kJ/mol in 100 K, and these rates give no reliable activation energy."}, "known_errors": "These calculations missed their check against measurements, in every method. On 31 measured rates of molecules in water, ωB97M-V's barriers are 13 kJ/mol (17%) off on average, which is over a hundredfold in rate. It orders 49 of 53 clearly different pairs of molecules' rates rightly, but its differences are about as far off as the measured ones are large. Against 19 etch rates of Si, Ge and their compounds, each taken as one site's barrier, it's 27 kJ/mol (30%) off, and orders only 16 of 21 clear pairs rightly, so it doesn't predict selectivities. Its 22 activation energies are 30 kJ/mol (51%) too low on average. No molecule tested an oxidation, fluoride's attack on Si, or any bond of Si or Ge but Si–O, and nothing tested HfO₂, ZrO₂, a low-k film or any III–V compound but AlN. In our own tests, three new searches in place of the one, with an earlier and less thorough way of following them up, moved 102 barriers by 4 kJ/mol (6%) on average, 13 of them by over 10, and by at most 26. Converging and vibrating the structures again in a triple-zeta basis on every atom moved 21 smaller cases' barriers by 1.2 kJ/mol (1.4%) on average, and by at most 4. The forces leave out the grid's response. Adding it, on a finer grid, moved 34 structures' free energies by 0.3 kJ/mol on average (0.4% of a typical barrier), and by at most 3.", "separate_reactants": {"about": "The zero of every level is the cluster alone at 1 mol/L, and the etchant together with its waters at 13.8 mol/L, which is pure water's 55.3 shared among such clusters, each in the continuum.", "cluster": {"centre": "Ge2", "centre's_charge": 1.73, "centre's_neighbours": [{"atoms": "Ge2–N5", "group": "NH(Ge), which leaves", "length_ang": 1.799, "bond_order": 0.89, "charge": -1.09, "hydrogen_bonds_accepted": 0}, {"atoms": "Ge2–O1", "group": "OH", "length_ang": 1.791, "bond_order": 0.75, "charge": -0.88, "hydrogen_bonds_accepted": 0, "angle_from_the_leaving_atom": 118}, {"atoms": "Ge2–O3", "group": "OH", "length_ang": 1.788, "bond_order": 0.75, "charge": -0.88, "hydrogen_bonds_accepted": 0, "angle_from_the_leaving_atom": 105}, {"atoms": "Ge2–O4", "group": "OH", "length_ang": 1.788, "bond_order": 0.75, "charge": -0.88, "hydrogen_bonds_accepted": 0, "angle_from_the_leaving_atom": 115}], "highest_filled_eV": -9.652, "lowest_empty_eV": 0.614}, "etchant_with_its_waters": {"molecules": "4 H₂O", "highest_filled_eV": -11.552}}, "mechanism": "associative: the centre takes a new group, and the bond breaks afterwards", "lowest_path_found": [{"point": "the reactants' complex", "molecules": "Ge₂H₇NO₃ + 4 H₂O", "free_energy_at_25_C_kJ_per_mol": {"ωB97M-V": 12.4, "PBE0-D3(BJ)": 5.3, "r²SCAN-D4": 4.0, "LC-ωPBE-D3(BJ)": 13.5, "ωB97M-V in C-PCM": 16.5}, "energy_without_thermal_terms_by_ωB97M-V_kJ_per_mol": -46.2, "centre": "Ge2", "centre's_charge": 1.72, "centre's_neighbours": [{"atoms": "Ge2–N5", "group": "NH(Ge), which leaves", "length_ang": 1.837, "bond_order": 0.8, "charge": -1.06, "hydrogen_bonds_accepted": 1}, {"atoms": "Ge2–O1", "group": "OH", "length_ang": 1.789, "bond_order": 0.76, "charge": -0.88, "hydrogen_bonds_accepted": 0, "angle_from_the_leaving_atom": 116}, {"atoms": "Ge2–O3", "group": "OH", "length_ang": 1.772, "bond_order": 0.8, "charge": -0.9, "hydrogen_bonds_accepted": 0, "angle_from_the_leaving_atom": 112}, {"atoms": "Ge2–O4", "group": "OH", "length_ang": 1.78, "bond_order": 0.77, "charge": -0.9, "hydrogen_bonds_accepted": 0, "angle_from_the_leaving_atom": 109}]}, {"point": "saddle 1", "what": "Between the two ends of its descents, Ge2–O8 forms, H13 moves from O7 to O4 and H21 moves from O8 to O7.", "unstable_mode_per_cm": "894i", "that_mode_mostly_changes": ["O7–H13", "O4–H13"], "free_energy_at_25_C_kJ_per_mol": {"ωB97M-V": 54.0, "PBE0-D3(BJ)": 49.1, "r²SCAN-D4": 34.1, "LC-ωPBE-D3(BJ)": 56.8, "ωB97M-V in C-PCM": 57.0}, "energy_without_thermal_terms_by_ωB97M-V_kJ_per_mol": -1.9, "centre": "Ge2", "centre's_charge": 1.67, "centre's_neighbours": [{"atoms": "Ge2–N5", "group": "NH₂(Ge), which leaves", "length_ang": 2.001, "bond_order": 0.52, "charge": -0.86, "hydrogen_bonds_accepted": 0}, {"atoms": "Ge2–O1", "group": "OH", "length_ang": 1.792, "bond_order": 0.75, "charge": -0.9, "hydrogen_bonds_accepted": 0, "angle_from_the_leaving_atom": 91}, {"atoms": "Ge2–O3", "group": "OH", "length_ang": 1.801, "bond_order": 0.73, "charge": -0.89, "hydrogen_bonds_accepted": 0, "angle_from_the_leaving_atom": 91}, {"atoms": "Ge2–O4", "group": "OH", "length_ang": 1.742, "bond_order": 0.92, "charge": -0.99, "hydrogen_bonds_accepted": 0, "angle_from_the_leaving_atom": 97}, {"atoms": "Ge2–O8", "group": "OH₂", "length_ang": 2.238, "bond_order": 0.28, "charge": -0.73, "hydrogen_bonds_accepted": 0, "angle_from_the_leaving_atom": 174}], "other_changing_bonds": [{"atoms": "O4–H13", "length_ang": 1.208, "bond_order": 0.43}, {"atoms": "O7–H13", "length_ang": 1.215, "bond_order": 0.43}, {"atoms": "O7–H21", "length_ang": 1.654, "bond_order": 0.14}]}, {"point": "intermediate 1", "what": "an adduct", "molecules": "Ge₂H₉NO₄ + 3 H₂O", "free_energy_at_25_C_kJ_per_mol": {"ωB97M-V": -3.2, "PBE0-D3(BJ)": 0.2, "r²SCAN-D4": -10.3, "LC-ωPBE-D3(BJ)": 0.4, "ωB97M-V in C-PCM": 6.5}, "energy_without_thermal_terms_by_ωB97M-V_kJ_per_mol": -71.1, "centre": "Ge2", "centre's_charge": 1.69, "centre's_neighbours": [{"atoms": "Ge2–N5", "group": "NH₂(Ge), which leaves", "length_ang": 2.052, "bond_order": 0.47, "charge": -0.85, "hydrogen_bonds_accepted": 0}, {"atoms": "Ge2–O1", "group": "OH", "length_ang": 1.812, "bond_order": 0.72, "charge": -0.89, "hydrogen_bonds_accepted": 0, "angle_from_the_leaving_atom": 86}, {"atoms": "Ge2–O3", "group": "OH", "length_ang": 1.877, "bond_order": 0.61, "charge": -0.88, "hydrogen_bonds_accepted": 1, "angle_from_the_leaving_atom": 178}, {"atoms": "Ge2–O4", "group": "OH", "length_ang": 1.822, "bond_order": 0.69, "charge": -0.86, "hydrogen_bonds_accepted": 1, "angle_from_the_leaving_atom": 86}, {"atoms": "Ge2–O7", "group": "OH", "length_ang": 1.813, "bond_order": 0.69, "charge": -0.85, "hydrogen_bonds_accepted": 1, "angle_from_the_leaving_atom": 86}]}, {"point": "saddle 2", "what": "Between the two ends of its descents, Ge2–N5 breaks.", "unstable_mode_per_cm": "82i", "that_mode_mostly_changes": ["Ge2–N5"], "free_energy_at_25_C_kJ_per_mol": {"ωB97M-V": 14.1, "PBE0-D3(BJ)": 12.6, "r²SCAN-D4": 6.9, "LC-ωPBE-D3(BJ)": 18.1, "ωB97M-V in C-PCM": 17.1}, "energy_without_thermal_terms_by_ωB97M-V_kJ_per_mol": -41.3, "centre": "Ge2", "centre's_charge": 1.77, "centre's_neighbours": [{"atoms": "Ge2–N5", "group": "NH₂(Ge), which leaves", "length_ang": 3.181, "bond_order": 0.05, "charge": -0.96, "hydrogen_bonds_accepted": 1}, {"atoms": "Ge2–O1", "group": "OH", "length_ang": 1.789, "bond_order": 0.72, "charge": -0.83, "hydrogen_bonds_accepted": 1, "angle_from_the_leaving_atom": 77}, {"atoms": "Ge2–O3", "group": "OH", "length_ang": 1.757, "bond_order": 0.83, "charge": -0.89, "hydrogen_bonds_accepted": 0, "angle_from_the_leaving_atom": 173}, {"atoms": "Ge2–O4", "group": "OH", "length_ang": 1.773, "bond_order": 0.78, "charge": -0.86, "hydrogen_bonds_accepted": 0, "angle_from_the_leaving_atom": 69}, {"atoms": "Ge2–O9", "group": "OH", "length_ang": 1.789, "bond_order": 0.72, "charge": -0.83, "hydrogen_bonds_accepted": 1, "angle_from_the_leaving_atom": 77}]}, {"point": "the products' complex", "molecules": "GeH₃O₄⁻ + GeH₆N⁺ + 3 H₂O", "free_energy_at_25_C_kJ_per_mol": {"ωB97M-V": 8.8, "PBE0-D3(BJ)": 2.7, "r²SCAN-D4": -6.7, "LC-ωPBE-D3(BJ)": 9.9, "ωB97M-V in C-PCM": 18.9}, "energy_without_thermal_terms_by_ωB97M-V_kJ_per_mol": -53.8, "centre": "Ge2", "centre's_charge": 1.71, "centre's_neighbours": [{"atoms": "Ge2–N5", "group": "NH₃(Ge), which leaves", "length_ang": 3.617, "bond_order": 0, "charge": -0.74, "hydrogen_bonds_accepted": 0}, {"atoms": "Ge2–O1", "group": "OH", "length_ang": 1.79, "bond_order": 0.74, "charge": -0.91, "hydrogen_bonds_accepted": 0}, {"atoms": "Ge2–O3", "group": "O", "length_ang": 1.718, "bond_order": 1.01, "charge": -1.04, "hydrogen_bonds_accepted": 2}, {"atoms": "Ge2–O4", "group": "OH", "length_ang": 1.797, "bond_order": 0.74, "charge": -0.89, "hydrogen_bonds_accepted": 0}, {"atoms": "Ge2–O9", "group": "OH", "length_ang": 1.815, "bond_order": 0.68, "charge": -0.87, "hydrogen_bonds_accepted": 1}]}], "barrier": {"at_25_C_kJ_per_mol": {"ωB97M-V": 54.0, "PBE0-D3(BJ)": 49.1, "r²SCAN-D4": 34.1, "LC-ωPBE-D3(BJ)": 56.8, "ωB97M-V in C-PCM": 57.0}, "range_over_the_methods_kJ_per_mol": 22.9, "that_range_as_percent_of_ωB97M-V's_barrier": 42, "by_ωB97M-V_it_runs": "from the separate reactants to saddle 1", "its_parts_by_ωB97M-V_kJ_per_mol": {"energy_in_a_vacuum": -3.7, "the_continuum": 1.8, "zero_point_energy": 5.6, "thermal_enthalpy": -5.2, "minus_T_times_entropy": 55.5}, "the_same_rise_by_the_structures'_B3LYP-D4_kJ_per_mol": 47.8}, "rates": [{"celsius": 25, "barrier_by_ωB97M-V_kJ_per_mol": 54.0, "log10_of_the_rate_per_second_in_pure_water": {"ωB97M-V": 3.3, "PBE0-D3(BJ)": 4.2, "r²SCAN-D4": 6.8, "LC-ωPBE-D3(BJ)": 2.8, "ωB97M-V in C-PCM": 2.8}}, {"celsius": 80, "barrier_by_ωB97M-V_kJ_per_mol": 64.6, "log10_of_the_rate_per_second_in_pure_water": {"ωB97M-V": 3.3, "PBE0-D3(BJ)": 4.0, "r²SCAN-D4": 6.3, "LC-ωPBE-D3(BJ)": 2.9, "ωB97M-V in C-PCM": 2.9}}, {"celsius": 160, "barrier_by_ωB97M-V_kJ_per_mol": 80.2, "log10_of_the_rate_per_second_in_pure_water": {"ωB97M-V": 3.3, "PBE0-D3(BJ)": 3.9, "r²SCAN-D4": 5.7, "LC-ωPBE-D3(BJ)": 2.9, "ωB97M-V in C-PCM": 2.9}}], "another_path": {"mechanism": "associative: the centre takes a new group, and the bond breaks afterwards", "points": ["the reactants' complex", {"point": "saddle 3", "what": "Between the two ends of its descents, Ge2–O8 forms and H13 moves from O7 to O4.", "unstable_mode_per_cm": "66i", "that_mode_mostly_changes": ["Ge2–O8"], "free_energy_at_25_C_kJ_per_mol": {"ωB97M-V": 60.1, "PBE0-D3(BJ)": 54.0, "r²SCAN-D4": 41.6, "LC-ωPBE-D3(BJ)": 61.2, "ωB97M-V in C-PCM": 64.0}, "energy_without_thermal_terms_by_ωB97M-V_kJ_per_mol": 3.4, "centre": "Ge2", "centre's_charge": 1.7, "centre's_neighbours": [{"atoms": "Ge2–N5", "group": "NH₂(Ge), which leaves", "length_ang": 1.973, "bond_order": 0.55, "charge": -0.86, "hydrogen_bonds_accepted": 0}, {"atoms": "Ge2–O1", "group": "OH", "length_ang": 1.769, "bond_order": 0.79, "charge": -0.9, "hydrogen_bonds_accepted": 0, "angle_from_the_leaving_atom": 97}, {"atoms": "Ge2–O3", "group": "OH", "length_ang": 1.784, "bond_order": 0.77, "charge": -0.87, "hydrogen_bonds_accepted": 0, "angle_from_the_leaving_atom": 94}, {"atoms": "Ge2–O4", "group": "OH", "length_ang": 1.747, "bond_order": 0.86, "charge": -0.93, "hydrogen_bonds_accepted": 0, "angle_from_the_leaving_atom": 100}, {"atoms": "Ge2–O8", "group": "OH₂", "length_ang": 2.48, "bond_order": 0.17, "charge": -0.75, "hydrogen_bonds_accepted": 0, "angle_from_the_leaving_atom": 171}], "other_changing_bonds": [{"atoms": "O4–H13", "length_ang": 1.07, "bond_order": 0.58}, {"atoms": "O7–H13", "length_ang": 1.421, "bond_order": 0.27}]}, {"point": "intermediate 2", "what": "an adduct", "molecules": "Ge₂H₁₀NO₄⁺ + OH⁻ + 2 H₂O", "free_energy_at_25_C_kJ_per_mol": {"ωB97M-V": 57.5, "PBE0-D3(BJ)": 53.6, "r²SCAN-D4": 37.0, "LC-ωPBE-D3(BJ)": 59.0, "ωB97M-V in C-PCM": 63.6}, "energy_without_thermal_terms_by_ωB97M-V_kJ_per_mol": -7.5, "centre": "Ge2", "centre's_charge": 1.69, "centre's_neighbours": [{"atoms": "Ge2–N5", "group": "NH₂(Ge), which leaves", "length_ang": 2.011, "bond_order": 0.51, "charge": -0.86, "hydrogen_bonds_accepted": 0}, {"atoms": "Ge2–O1", "group": "OH", "length_ang": 1.799, "bond_order": 0.73, "charge": -0.88, "hydrogen_bonds_accepted": 0, "angle_from_the_leaving_atom": 89}, {"atoms": "Ge2–O3", "group": "OH", "length_ang": 1.799, "bond_order": 0.73, "charge": -0.88, "hydrogen_bonds_accepted": 0, "angle_from_the_leaving_atom": 89}, {"atoms": "Ge2–O4", "group": "OH", "length_ang": 1.768, "bond_order": 0.81, "charge": -0.91, "hydrogen_bonds_accepted": 0, "angle_from_the_leaving_atom": 91}, {"atoms": "Ge2–O8", "group": "OH₂", "length_ang": 2.052, "bond_order": 0.4, "charge": -0.71, "hydrogen_bonds_accepted": 0, "angle_from_the_leaving_atom": 175}]}, {"point": "saddle 4", "what": "Between the two ends of its descents, H21 moves from O8 to O10 and H25 moves from O10 to O7.", "unstable_mode_per_cm": "908i", "that_mode_mostly_changes": ["O7–H25", "O10–H25"], "free_energy_at_25_C_kJ_per_mol": {"ωB97M-V": 53.4, "PBE0-D3(BJ)": 47.0, "r²SCAN-D4": 27.9, "LC-ωPBE-D3(BJ)": 52.9, "ωB97M-V in C-PCM": 59.5}, "energy_without_thermal_terms_by_ωB97M-V_kJ_per_mol": -1.9, "note": "By ωB97M-V, with the thermal terms, it lies under a neighbouring minimum, and so is no barrier from that side.", "centre": "Ge2", "centre's_charge": 1.7, "centre's_neighbours": [{"atoms": "Ge2–N5", "group": "NH₂(Ge), which leaves", "length_ang": 2.019, "bond_order": 0.5, "charge": -0.86, "hydrogen_bonds_accepted": 0}, {"atoms": "Ge2–O1", "group": "OH", "length_ang": 1.8, "bond_order": 0.72, "charge": -0.88, "hydrogen_bonds_accepted": 0, "angle_from_the_leaving_atom": 88}, {"atoms": "Ge2–O3", "group": "OH", "length_ang": 1.78, "bond_order": 0.78, "charge": -0.91, "hydrogen_bonds_accepted": 0, "angle_from_the_leaving_atom": 90}, {"atoms": "Ge2–O4", "group": "OH", "length_ang": 1.801, "bond_order": 0.73, "charge": -0.88, "hydrogen_bonds_accepted": 0, "angle_from_the_leaving_atom": 89}, {"atoms": "Ge2–O8", "group": "OH₂", "length_ang": 2.007, "bond_order": 0.44, "charge": -0.73, "hydrogen_bonds_accepted": 0, "angle_from_the_leaving_atom": 176}], "other_changing_bonds": [{"atoms": "O7–H25", "length_ang": 1.243, "bond_order": 0.41}, {"atoms": "O8–H21", "length_ang": 1.068, "bond_order": 0.59}, {"atoms": "O10–H21", "length_ang": 1.436, "bond_order": 0.26}, {"atoms": "O10–H25", "length_ang": 1.185, "bond_order": 0.46}]}, "intermediate 1", "saddle 2", "the products' complex"], "barrier_at_25_C_kJ_per_mol": {"ωB97M-V": 60.1, "PBE0-D3(BJ)": 54.0, "r²SCAN-D4": 41.6, "LC-ωPBE-D3(BJ)": 61.2, "ωB97M-V in C-PCM": 64.0}}, "net_reaction": {"about": "That bond's reaction with the neutral reagent, between separate molecules in the continuum with no explicit water, each at 1 mol/L but for water, which is pure. Against eight measured equilibria, ωB97M-V's net reactions are 28 kJ/mol (109%) too favourable for the four in which HF replaces a borate's OH, and 6 (47%) off on average for the rest.", "smiles": "O + [OH][Ge]([OH])([OH])[NH][GeH3] >> [NH2][GeH3] + [OH][Ge]([OH])([OH])[OH]", "free_energy_at_25_C_kJ_per_mol": {"ωB97M-V": -14.5, "PBE0-D3(BJ)": -13.8, "r²SCAN-D4": -19.2, "LC-ωPBE-D3(BJ)": -10.8, "CCSD(T)": -12.8, "ωB97M-V in C-PCM": -17.0}, "energy_without_thermal_terms_by_ωB97M-V_kJ_per_mol": -2.9}, "other_saddles_or_held_points": {"about": "These are the structures' own B3LYP-D4 energies, with no thermal terms, above the reactants' complex. None is on the paths above.", "list": [{"between": ["the reactants' complex", "an adduct"], "is_a_saddle": true, "energy_kJ_per_mol": 32.0, "changing_bonds_ang": ["Ge–O 2.90"]}, {"between": ["the reactants' complex", "an adduct"], "is_a_saddle": true, "energy_kJ_per_mol": 41.9, "changing_bonds_ang": ["Ge–O 2.48"]}, {"between": ["intermediate 2", "an adduct"], "is_a_saddle": true, "energy_kJ_per_mol": 49.5, "changing_bonds_ang": ["O–H 1.19", "O–H 1.23"]}, {"between": ["an adduct", "an adduct"], "is_a_saddle": true, "energy_kJ_per_mol": 59.2, "changing_bonds_ang": ["O–H 1.44", "O–H 1.23", "O–H 1.06", "O–H 1.19"]}, {"between": ["intermediate 1", "an adduct"], "is_a_saddle": true, "energy_kJ_per_mol": 60.5, "changing_bonds_ang": ["N–H 1.54", "O–H 1.07", "O–H 1.18", "O–H 1.24"]}, {"between": ["intermediate 1", "an adduct"], "is_a_saddle": true, "energy_kJ_per_mol": 64.6, "changing_bonds_ang": ["O–H 1.34", "O–H 1.45", "O–H 1.11", "O–H 1.40", "O–H 1.06", "O–H 1.08"]}]}, "starts_in_the_search": 9653, "series": ["Ge(OH)₃ bound to a bridge or a halogen, in which what changes is the group that leaves", "Ge(OH)₃–NHGeH₃ with each etchant"], "structures_ang": {"the separate cluster": ["O -1.308 0.657 2.060", "Ge -0.188 0.834 0.674", "O -1.070 1.335 -0.799", "O 0.800 2.167 1.340", "N 0.746 -0.618 0.169", "Ge 0.477 -1.714 -1.323", "H -1.903 -0.102 1.950", "H -1.661 2.088 -0.641", "H 1.546 2.388 0.760", "H 1.290 -1.045 0.919", "H 1.570 -2.789 -1.235", "H 0.629 -0.851 -2.586", "H -0.927 -2.350 -1.288"], "the reactants' complex": ["O 0.986 -3.118 1.371", "Ge 0.340 -1.551 0.799", "O -0.868 -1.222 2.053", "O 1.716 -0.422 0.828", "N -0.403 -1.553 -0.881", "Ge 0.624 -1.777 -2.454", "O 0.992 1.993 -0.276", "O -2.011 1.206 1.645", "O -1.422 1.042 -1.079", "O 0.177 2.851 2.217", "H 1.586 -3.522 0.723", "H -1.308 -0.337 1.926", "H 1.507 0.443 0.395", "H -1.134 0.085 -1.088", "H 1.395 -3.110 -2.421", "H -0.388 -1.751 -3.608", "H 1.590 -0.587 -2.509", "H 0.134 1.769 -0.715", "H 1.537 2.435 -0.944", "H -1.956 1.227 0.664", "H -1.294 1.818 1.934", "H -1.914 1.192 -1.900", "H -1.223 -2.169 -0.897", "H 0.580 2.630 1.345", "H 0.754 2.428 2.871"], "saddle 1": ["O -0.694 -1.314 -0.887", "Ge -0.075 -0.936 0.752", "O -0.921 -1.740 2.123", "O 1.090 0.331 1.018", "N 1.237 -2.444 0.647", "Ge 2.875 -2.126 -0.353", "O 0.054 2.511 0.874", "O -1.707 0.583 0.952", "O -2.297 0.828 -1.696", "O -0.770 3.059 -1.591", "H -1.276 -0.616 -1.260", "H -1.682 -1.204 2.395", "H 0.641 1.451 0.973", "H 0.759 -3.261 0.250", "H 3.402 -3.523 -0.700", "H 2.453 -1.321 -1.581", "H 3.784 -1.362 0.608", "H -2.185 0.671 0.095", "H 0.293 3.104 1.600", "H -3.095 0.927 -2.235", "H -1.204 1.450 1.036", "H -1.779 1.673 -1.780", "H 1.495 -2.717 1.602", "H 0.002 3.043 -2.176", "H -0.403 2.934 -0.667"], "intermediate 1": ["O -2.276 -0.796 -1.176", "Ge -0.684 -0.821 -0.312", "O -1.172 -2.142 0.930", "O 0.668 -1.796 -1.048", "N -0.123 0.672 -1.603", "Ge -0.848 2.448 -1.347", "O -0.310 0.356 1.014", "O -1.044 -1.084 3.384", "O 2.185 1.466 0.993", "O 3.146 -0.463 -0.819", "H -2.903 -1.400 -0.749", "H -1.538 -2.941 0.523", "H 0.721 -2.663 -0.615", "H -0.351 0.355 -2.552", "H 0.133 3.160 -0.415", "H -2.239 2.265 -0.741", "H -0.893 3.075 -2.746", "H 1.267 1.099 1.027", "H -0.504 -0.009 1.904", "H -1.150 -1.686 2.607", "H -0.275 -1.425 3.865", "H 0.900 0.741 -1.578", "H 2.082 2.333 0.571", "H 2.881 0.248 -0.194", "H 2.326 -0.992 -0.923"], "saddle 2": ["O -0.630 1.001 -0.951", "Ge -1.335 -0.483 -0.242", "O -2.651 0.036 0.799", "O -2.120 -1.529 -1.440", "N 0.774 -1.636 -2.327", "Ge 2.506 -0.983 -1.978", "O -1.629 1.627 2.718", "O 0.313 -0.273 3.304", "O -0.164 -1.351 0.795", "O -0.284 3.126 0.799", "H 0.109 0.816 -1.555", "H -2.329 0.633 1.535", "H 0.490 -1.376 -3.276", "H 0.774 -2.659 -2.300", "H 2.849 -1.442 -0.551", "H 3.550 -1.508 -2.985", "H 2.401 0.549 -2.057", "H -0.920 1.017 3.030", "H -1.163 2.256 2.119", "H -1.427 -1.850 -2.046", "H 0.240 -0.686 2.413", "H 0.594 -1.696 0.294", "H 1.208 0.099 3.336", "H -0.383 2.425 0.114", "H -0.774 3.887 0.453"], "the products' complex": ["O -0.215 -1.739 1.058", "Ge -1.441 -0.435 1.085", "O -1.493 0.565 -0.312", "O -2.905 -1.422 1.415", "N 0.551 -0.196 -1.925", "Ge 0.254 -1.995 -2.614", "O 1.307 1.838 1.786", "O 2.155 -0.388 0.474", "O -1.122 0.608 2.536", "O -0.185 2.854 -0.302", "H 0.679 -1.367 0.874", "H -0.290 0.129 -1.350", "H 1.355 -0.184 -1.273", "H 0.725 0.482 -2.673", "H 0.699 -1.934 -4.076", "H 1.130 -2.893 -1.743", "H -1.245 -2.230 -2.433", "H 0.875 2.319 1.039", "H 0.538 1.427 2.239", "H -3.713 -0.884 1.400", "H 1.957 0.444 0.982", "H -1.134 0.094 3.360", "H 3.037 -0.672 0.754", "H -0.777 3.565 -0.015", "H -0.744 2.015 -0.284"], "saddle 3": ["O 0.151 -1.339 1.317", "Ge -0.204 -1.136 -0.405", "O -1.399 -2.257 -1.111", "O 0.075 0.396 -1.196", "N 1.340 -2.149 -1.099", "Ge 3.055 -1.208 -1.168", "O 0.036 2.360 0.335", "O -2.352 -0.184 0.388", "O 0.191 1.037 2.556", "O -2.530 2.502 0.154", "H 0.117 -0.473 1.817", "H -2.291 -1.949 -0.879", "H 0.085 1.249 -0.549", "H 1.119 -2.488 -2.044", "H 2.983 -0.381 -2.450", "H 3.091 -0.379 0.114", "H 4.098 -2.326 -1.212", "H 0.155 1.627 1.726", "H 0.663 3.064 0.118", "H -2.460 0.802 0.288", "H -2.456 -0.357 1.336", "H -0.619 1.235 3.048", "H 1.451 -2.995 -0.526", "H -2.785 2.765 -0.743", "H -1.515 2.583 0.184"], "intermediate 2": ["O -0.989 -1.582 -1.412", "Ge -0.308 -0.988 0.143", "O -0.962 -1.631 1.691", "O 1.003 0.198 0.159", "N 1.016 -2.501 0.099", "Ge 2.560 -2.331 -1.069", "O 0.402 2.708 0.213", "O -1.790 0.432 0.181", "O -1.266 2.222 -1.666", "O -1.290 2.197 2.065", "H -1.774 -1.084 -1.687", "H -1.753 -1.152 1.983", "H 0.757 1.195 0.180", "H 0.509 -3.360 -0.142", "H 3.017 -3.771 -1.329", "H 2.052 -1.630 -2.328", "H 3.577 -1.516 -0.272", "H -0.563 2.560 -1.001", "H 1.151 3.319 0.215", "H -1.707 1.074 -0.597", "H -1.692 1.032 0.989", "H -1.923 2.929 -1.742", "H 1.359 -2.648 1.056", "H -0.842 1.816 2.835", "H -0.545 2.509 1.436"], "saddle 4": ["O -0.704 -1.542 -1.428", "Ge -0.196 -0.910 0.179", "O 1.089 0.317 0.297", "O -0.915 -1.593 1.682", "N 1.203 -2.365 0.240", "Ge 2.317 -2.663 -1.325", "O 0.256 2.849 0.511", "O -1.690 0.428 0.110", "O -1.065 2.304 -1.698", "O -1.543 2.112 1.944", "H -1.482 -1.079 -1.775", "H 0.784 1.269 0.372", "H -1.729 -1.132 1.937", "H 0.734 -3.249 0.468", "H 1.515 -3.622 -2.204", "H 2.535 -1.287 -1.951", "H 3.607 -3.286 -0.781", "H -0.524 2.690 -0.948", "H 0.830 3.559 0.830", "H -1.576 1.056 -0.661", "H -1.689 1.082 0.955", "H -1.760 2.954 -1.881", "H 1.812 -2.167 1.042", "H -1.181 1.722 2.754", "H -0.629 2.553 1.332"]}, "run_times": ["search by a learned potential (OrbMol-v2) plus a model of solvation (25 atoms): 977 s on 32 vCPUs (AMD EPYC).", "convergence of saddles, with the descents to their ends, by B3LYP-D4 in C-PCM water, in PySCF, 13 runs (25 atoms): 172 to 677 s each on 8 vCPUs (AMD EPYC, Intel Xeon).", "relaxation of the lowest candidates by B3LYP-D4 in C-PCM water, in PySCF, 4 runs (25 atoms): 306 to 450 s each on 8 vCPUs (AMD EPYC).", "vibrations by B3LYP-D4 in C-PCM water, in PySCF, 9 runs (13 to 25 atoms): 156 to 1,343 s each on 16 vCPUs (AMD EPYC, Intel Xeon).", "def2-TZVPD single points in PySCF, in four functionals in SMD water, and in ωB97M-V also in C-PCM and a vacuum, 19 runs (3 to 25 atoms): 18 to 1,138 s each on 4 vCPUs (AMD EPYC, Intel Xeon).", "search by a learned potential (OrbMol-v2) plus a model of solvation, 2 runs (12 to 13 atoms): 124 to 287 s each on 16 vCPUs (AMD EPYC).", "relaxation of the lowest candidates by B3LYP-D4 in C-PCM water, in PySCF, 5 runs (3 to 13 atoms): 17 to 240 s each on 4 vCPUs (AMD EPYC, Intel Xeon).", "vibrations by B3LYP-D4 in C-PCM water, in PySCF, 4 runs (3 to 12 atoms): 7 to 235 s each on 4 vCPUs (AMD EPYC, Intel Xeon).", "search by a learned potential (OrbMol-v2) plus a model of solvation, 3 runs (3 to 9 atoms): 10 to 198 s each on 4 vCPUs (AMD EPYC, Intel Xeon)."]}